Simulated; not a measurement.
{"formula": "YSc5In6", "space_group": "Immm", "property": "magnetic ground state among collinear orders", "method": {"name": "r²SCAN", "program": "dft", "known_error": "On metals with no moment on V to Ni or in an f shell in our tests, it told rightly whether a magnet has a net moment or is an antiferromagnet in 4 of 7, gave moments to 7 of 18 that have no magnetic order, and made weak magnets' moments several times too large. Its competing phases and elements may have used any of our builds. Put on one zero, their energies agreed within 0.13 meV per atom in nine of ten, but about one magnetic run in fifty ended in another state."}, "notes": ["The moments are spins alone, and a site's is that within a sphere whose radius is about 0.4 of its atom's shortest bond.", "A label such as Sc1 counts that element's sites, in the structure's order.", "r²SCAN can give a metal moments that are too large, or that the real one lacks, and can choose the wrong order."], "caution": "Some of these results are doubtful; see the notes after them.", "values": {"magnetic_order": "antiferromagnetic", "kind_of_order_is_decided_in_this_method": true, "net_moment_μB_per_formula_unit": 0.0, "site_moments_μB": {"Y": [0.23, -0.23], "Sc1": [0.39, -0.39], "Sc2": [0.41, -0.41], "Sc3": [0.41, -0.41]}, "list_of_orders": [{"order": "the ground state's order (spins opposed in none of the Sc2–Sc3 pairs at 3.19 Å, none of the Sc1–Sc2 pairs at 3.23 Å and all of the Sc1–Y pairs at 4.40 Å)", "energy_meV_per_magnetic_atom": -5.9}, {"order": "parallel spins", "energy_meV_per_magnetic_atom": 0}, {"order": "spins opposed in half of the Sc2–Sc3 pairs at 3.19 Å (0.2 to 0.4 μB on only 4/5 of the Sc)", "energy_meV_per_magnetic_atom": 12.9}, {"order": "spins opposed in all of the Sc2–Sc3 pairs at 3.19 Å, none of the Sc1–Sc2 pairs at 3.23 Å and all of the Sc1–Y pairs at 4.40 Å (0.3 μB on Sc)", "energy_meV_per_magnetic_atom": 19.2}]}, "structure": {"cell": {"a": 4.576, "b": 8.772, "c": 13.745}, "sites": [["Y", "2a", 0, 0, 0], ["Sc", "2d", 0.5, 0, 0.5], ["Sc", "4i", 0, 0, 0.3328], ["Sc", "4j", 0.5, 0, 0.1701], ["In", "4h", 0, 0.2447, 0.5], ["In", "8l", 0, 0.2525, 0.1685]], "relaxed_in": "r²SCAN", "starting_structure": "a calculated one from the Alexandria database"}, "ground_state": {"method": "r²SCAN", "program": "dft", "energy_above_hull_meV_per_atom": 11}, "notes_on_the_results": {"notes": ["By their coarse meshes of k-points, the list's energies can be several meV off.", "Spins are parallel out to 3.27 Å, and opposed in all of the Sc1–Y pairs at 4.39 Å and in all of the Sc2–Sc3 pairs at 4.39 Å. The spins form alternating (010) layers, 4.4 Å apart.", "This is the lowest state found from 30 collinear starts. The list's distances and energies, per Y or Sc atom, are from rougher runs with fewer k-points, on the structure relaxed from parallel spins. With the two compared states relaxed and with the full k-points, this state lies 5.9 meV per Y or Sc atom below parallel spins. The list leaves out further states, from +13.0 up."]}}